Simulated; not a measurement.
{"formula": "Sr4Zn2In", "space_group": "R-3m", "property": "Bader charges", "method": {"name": "r²SCAN, with Bader's analysis of the density", "program": "our DFT code", "known_error": "In our tests on over 100 crystals, our DFT code's and VASP's mean charges of an element differed by 0.01 e in the median, and by about 0.3 e at most, in perchlorates, where our DFT code's match a calculation with all the electrons."}, "notes": ["Sites are numbered by element in the order of the structure's list, and are given only where an element's atoms differ by 0.05 e or more.", "A Bader charge is not an oxidation state: in a salt it's usually smaller, and in an alloy it also counts how the atoms share the space.", "Our own script averages the atoms' charges, and gives any maximum of the density on a bond between two like atoms of a non-metal or metalloid to those atoms.", "Electrons between the atoms, as in an electride, count as an atom's unless the density has a maximum there."], "values": {"mean_charges_e": {"Sr": 1.17, "Zn": -1.57, "In": -1.55}, "charges_of_unlike_sites_e": {"Sr1": 1.12, "Sr2": 1.22}, "mean_basin_volumes_Å3": {"Sr": 25.9, "Zn": 48.0, "In": 44.8}}, "structure": {"cell": {"a": 5.571, "c": 27.289}, "sites": [["Sr", "6c", 0, 0, 0.1256], ["Sr", "6c", 0, 0, 0.3773], ["Zn", "6c", 0, 0, 0.2523], ["In", "3a", 0, 0, 0]], "relaxed_in": "r²SCAN", "starting_structure": "a calculated one from the Alexandria database"}, "ground_state": {"method": "r²SCAN", "program": "our DFT code", "energy_above_hull_meV_per_atom": 79, "magnetic_order": "none"}, "run_times": {"this_property": ["Our DFT code, r²SCAN single point with Bader charges (7 atoms, 392 k-points): 12 s on 4 vCPUs (AMD EPYC)."]}}